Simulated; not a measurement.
{"formula": "Sr2PtCmO6", "space_group": "P2_1/c", "property": "electric field gradients and quadrupole couplings", "method": {"name": "r²SCAN", "program": "dft", "known_error": "In our tests on 74 crystals, none a known magnet or with a U, 83 quadrupole couplings lay typically 10% from the measured ones, but small ones can be far off, and in four salts with nearly degenerate d orbitals Fe's Mössbauer splittings were mostly 1.6 to 3 times too large."}, "notes": ["The gradients are for atoms at rest. Vzz is the tensor's principal value of largest size. A coupling is the size of eQVzz/h, for the isotope's tabulated quadrupole moment Q (Stone, IAEA, INDC(NDS)-0833, 2021). A site's number counts its element's sites in the structure's order.", "Spin–orbit coupling is left out, which can move the gradients at and beside Pt and Cm. In our tests it moved some heavy elements' by next to nothing, and Bi's in Bi₂Se₃ by over half.", "The gradients are those of the magnetic state, whose order, uneven filling of the orbitals or slight distortion can give a site a gradient or an asymmetry that the structure's symmetry forbids. Where it makes a site's atoms differ, the largest is given. An NQR line leaves out the hyperfine field of that order, which would split it.", "The remaining notes are on the crystal's structure and ground state.", "Nearly all the compounds of Cm from which the hull is built are copies of like elements' compounds, so a missing competing phase is likelier than usual.", "Without a U, r²SCAN can turn an insulating oxide or halide with moments into a metal.", "r²SCAN can choose the wrong magnetic order in a metal."], "caution": "Some of these results are doubtful; see the notes after them.", "values": {"sites": {"Sr": {"Vzz_1e21_V_per_m2": -4.48, "asymmetry": 0.42, "isotope": "87Sr", "quadrupole_coupling_size_MHz": 33.1, "highest_NQR_line_MHz": 5.43}, "Pt": {"Vzz_1e21_V_per_m2": null}, "Cm": {"Vzz_1e21_V_per_m2": null}, "O1": {"Vzz_1e21_V_per_m2": 10.2, "asymmetry": 0.16, "Vzz_axis": "towards a neighbouring Pt", "isotope": "17O", "quadrupole_coupling_size_MHz": 6.32, "highest_NQR_line_MHz": 1.89}, "O2": {"Vzz_1e21_V_per_m2": 10.5, "asymmetry": 0.03, "Vzz_axis": "towards a neighbouring Pt", "isotope": "17O", "quadrupole_coupling_size_MHz": 6.53, "highest_NQR_line_MHz": 1.96}, "O3": {"Vzz_1e21_V_per_m2": 10.4, "asymmetry": 0.16, "Vzz_axis": "towards a neighbouring Pt", "isotope": "17O", "quadrupole_coupling_size_MHz": 6.45, "highest_NQR_line_MHz": 1.93}}}, "structure": {"cell": {"a": 5.832, "b": 5.876, "c": 10.044, "beta": 124.94}, "sites": [["Sr", "4e", 0.2384, 0.0395, 0.7485], ["Pt", "2a", 0, 0, 0], ["Cm", "2d", 0.5, 0, 0.5], ["O", "4e", 0.152, 0.2261, 0.457], ["O", "4e", 0.23, 0.6993, 0.4567], ["O", "4e", 0.3162, 0.0206, 0.2348]], "relaxed_in": "r²SCAN", "starting_structure": "a guess, made by putting other elements into another crystal's structure, with its cell estimated from like compounds, by learned potentials and a fit to DFT's volumes"}, "ground_state": {"method": "r²SCAN", "program": "dft", "energy_above_hull_meV_per_atom": 0, "magnetic_order": "ferromagnetic"}, "notes_on_the_results": {"notes": ["In 10²¹ V/m², Vzz comes out as +5.86 (asymmetry 0.59) at Pt. That isn't given as a value, since it's what is left of large parts that cancel, on which our codes have disagreed.", "In 10²¹ V/m², Vzz comes out as +2.73 (asymmetry 0.54) at Cm. That isn't given as a value, since the f shell may be partly filled, and this calculation can't be relied on for which of its orbitals are filled.", "By Löwdin's projections, O1's p orbital along the axis of Vzz holds 1.47 electrons, and the two across it 1.72 each on average; O2's p orbital along the axis of Vzz holds 1.47 electrons, and the two across it 1.72 each on average; O3's p orbital along the axis of Vzz holds 1.47 electrons, and the two across it 1.72 each on average. These counts move charge from anions to cations, so they compare only between sites with like neighbours, and to about 0.03 electron. In our tests such counts followed large changes of a gradient, but not always those of about 10%.", "At Sr, a coarser mesh of k-points may change the gradient by up to a quarter, or by 0.04 × 10²¹ V/m² where it is small."]}, "run_times": {"this_property": ["r²SCAN single point with electric field gradients, 2 runs (20 atoms, spin-polarised): 57 s (300 k-points) and 88 s (672 k-points) on 16 vCPUs (AMD EPYC).", "r²SCAN single point (20 atoms, 384 k-points, spin-polarised): 79 s on 16 vCPUs (AMD EPYC).", "Together these used 60 vCPU-minutes."]}}